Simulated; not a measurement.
{"formula": "Na2PbRh2O6", "space_group": "C2/m", "property": "relaxed structure and formation energy", "method": {"name": "r²SCAN", "program": "dft", "known_error": "On oxides and halides in our tests, it missed measured formation enthalpies by 0.07 eV per atom and volumes by 1% on average. Its competing phases and elements may have used any of our builds. Put on one zero, their energies agreed within 0.13 meV per atom in nine of ten, but about one magnetic run in fifty ended in another state."}, "notes": ["A learned potential took the relaxation's first steps, and DFT finished it. No distortion of lower symmetry was looked for, except any that an order of spins or orbitals brings, so the crystal may be unstable against one.", "The values with spin–orbit coupling rest on a further run, with no atom moved. All the others leave it out. In our tests on four compounds of Pb, formation energies lay 0.12 eV per atom below measured enthalpies on average without the coupling, and 0.03 below with it.", "The hull is built from a list of measured and predicted phases of these elements, in the same method. Most of those were relaxed by a learned potential and then loosely by DFT, which in a few left the potential's cell as it was.", "In our tests the cohesive energies of 22 transition metals missed by 0.4 eV per atom on average, and a compound carries its elements' errors in proportion.", "Without spin–orbit coupling, which lowers free atoms of Tl, Pb, Bi and Po, the cohesive energy is too high.", "A label such as O1 counts that element's sites, in the structure's order.", "The formation energy is relative to bcc Na, fcc Pb, fcc Rh and O₂ molecules.", "Our list of phases has no other structure of this formula, so none was compared.", "In our tests on compounds of Rh, Ir, Pd, Pt or Au with oxygen or a halogen, the gap in r²SCAN was typically 30 to 50% narrower than HSE06's, which may itself be too wide."], "values": {"formation_energy_eV_per_atom": -1.266, "energy_above_hull_meV_per_atom": 31, "cohesive_energy_eV_per_atom": 4.26, "band_gap_eV": 1.28, "gap_is_direct": false, "least_direct_gap_eV": 1.59, "density_g_per_cm3": 6.56, "volume_Å3_per_atom": 12.77, "magnetic_order": "none", "formation_energy_with_spin_orbit_eV_per_atom": -1.245, "band_gap_with_spin_orbit_eV": 1.24, "least_direct_gap_with_spin_orbit_eV": 1.56, "dimensions_of_bonding": 3, "is_polar": false, "nearest_neighbours_Å": {"Rh–O": 2.03, "Pb–O": 2.2, "Na–O": 2.32}, "neighbours": {"Na": "6 O (2 at 2.32, 2 at 2.49 and 2 at 2.52 Å) [NaO₆ octahedron, angles 77 to 104°]", "Pb": "6 O (2 at 2.20 and 4 at 2.24 Å) [PbO₆ octahedron, angles 78 to 102°]", "Rh": "6 O (2 at 2.03, 2 at 2.07 and 2 at 2.08 Å) [RhO₆ octahedron, angles 79 to 97°]", "O1": "2 Rh at 2.08 Å, 1 Pb at 2.20 Å and 2 Na at 2.49 Å", "O2": "2 Rh at 2.03 and 2.07 Å, 1 Pb at 2.24 Å and 2 Na at 2.32 and 2.52 Å"}, "shortest_distances_of_other_pairs_Å": {"Na–Na": 3.12, "Pb–Rh": 3.15, "Rh–Rh": 3.16, "Na–Rh": 3.2, "Na–Pb": 3.3}, "lowest_mixture_of_other_formulas": [{"formula": "NaRhO2", "space_group": "R-3m", "share_of_atoms": 0.485, "formation_energy_eV_per_atom": -1.351, "structure_is_from": "the Materials Project"}, {"formula": "Pb2Rh2O7", "space_group": "Fd-3m", "share_of_atoms": 0.333, "formation_energy_eV_per_atom": -1.11, "structure_is_by_analogy": true}, {"formula": "Na2PbO3", "space_group": "C2/c", "share_of_atoms": 0.182, "formation_energy_eV_per_atom": -1.494, "structure_is_from": "the Materials Project"}], "energy_above_that_mixture_meV_per_atom": 31}, "structure": {"cell": {"a": 5.433, "b": 9.624, "c": 5.722, "beta": 110.06}, "sites": [["Na", "4g", 0, 0.1704, 0], ["Pb", "2c", 0, 0, 0.5], ["Rh", "4h", 0, 0.3339, 0.5], ["O", "4i", 0.2811, 0, 0.3005], ["O", "8j", 0.2425, 0.181, 0.6952]], "relaxed_in": "r²SCAN", "before_relaxation": {"source": "a calculated one from the Alexandria database", "space_group": "C2/m", "cell": {"a": 5.525, "b": 9.791, "c": 5.841, "beta": 110.35}, "sites": [["Na", "4g", 0, 0.1703, 0], ["Pb", "2c", 0, 0, 0.5], ["Rh", "4h", 0, 0.3341, 0.5], ["O", "4i", 0.284, 0, 0.3024], ["O", "8j", 0.2444, 0.1827, 0.6933]]}}, "notes_on_the_results": {"notes": ["Through its 6 O, Na shares edges with 3 Na, 2 Pb and 4 Rh, and corners with 2 Pb and 4 Rh. Through its 6 O, Pb shares edges with 4 Na and 6 Rh, and corners with 4 Na. Through its 6 O, Rh shares edges with 4 Na, 3 Pb and 3 Rh, and corners with 4 Na.", "No moments survive from a start with parallel spins.", "The band gap is indirect, from the zone-boundary point k = (0, 1, 0) to Γ. The least direct gap lies at Γ. Here k is in the reciprocal axes of the conventional cell."]}, "run_times": {"relaxation_and_ground_state": ["The learned potential PET-MAD, first guess at the structure, which DFT may not use (11 atoms): 15 s on 4 vCPUs (AMD EPYC).", "r²SCAN single point, 3 runs (11 atoms): from 7 s (45 k-points) to 23 s (294 k-points) on 4 vCPUs (Intel Xeon), summing to 50 s.", "r²SCAN relaxation (11 atoms, 80 k-points, 5 steps): 18 s on 4 vCPUs (Intel Xeon).", "r²SCAN single point with band energies (11 atoms, 80 k-points, bands at 151 k-points): 6 s on 16 vCPUs (Intel Xeon).", "r²SCAN single point with band energies (11 atoms, 80 k-points, bands at 10 k-points): 9 s on 4 vCPUs (Intel Xeon).", "r²SCAN+SOC single point with band energies (11 atoms, 45 k-points, bands at 12 k-points): 8 s on 16 vCPUs (Intel Xeon).", "Together these used 9.9 vCPU-minutes."]}}